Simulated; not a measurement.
{"formula": "La2Ni2Ge", "space_group": "C2/c", "property": "Bader charges", "method": {"name": "r²SCAN, with Bader's analysis of the density", "program": "our DFT code", "known_error": "In our tests on over 100 crystals, our DFT code's and VASP's mean charges of an element differed by 0.01 e in the median, and by about 0.3 e at most, in perchlorates, where our DFT code's match a calculation with all the electrons."}, "notes": ["A Bader charge is not an oxidation state: in a salt it's usually smaller, and in an alloy it also counts how the atoms share the space.", "Our own script averages the atoms' charges, and gives any maximum of the density on a bond between two like atoms of a non-metal or metalloid to those atoms.", "Electrons between the atoms, as in an electride, count as an atom's unless the density has a maximum there."], "values": {"mean_charges_e": {"La": 1.24, "Ni": -0.72, "Ge": -1.03}, "mean_basin_volumes_Å3": {"La": 21.8, "Ni": 17.1, "Ge": 23.1}}, "structure": {"cell": {"a": 9.475, "b": 5.498, "c": 8.064, "beta": 106.05}, "sites": [["La", "8f", 0.1467, 0.1536, 0.1494], ["Ni", "8f", 0.1321, 0.3703, 0.4976], ["Ge", "4e", 0, 0.6536, 0.25]], "relaxed_in": "r²SCAN", "starting_structure": "a calculated one from the Alexandria database"}, "ground_state": {"method": "r²SCAN", "program": "our DFT code", "energy_above_hull_meV_per_atom": 59, "magnetic_order": "none"}, "run_times": {"this_property": ["Our DFT code, r²SCAN single point with Bader charges (10 atoms, 486 k-points): 31 s on 16 vCPUs (Intel Xeon)."]}}